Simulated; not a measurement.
{"formula": "CsTlPu2Cl8", "space_group": "P2/m", "property": "altermagnetism and spin splitting", "method": {"name": "r²SCAN+U (U = 1 eV on Pu)", "program": "dft", "known_error": "Its classing of a given order agreed with a second analysis for all 137 antiferromagnets in our tests, so it is as sure as the calculated order and structure."}, "notes": ["The values leave out spin–orbit coupling.", "The remaining notes are on the crystal's structure and ground state.", "The moments on plutonium are the spins alone, without the orbital moment, which opposes the spin and is usually as large or larger. The real moments on plutonium, and their order, may be quite different, or they may vanish. With five 5f electrons plutonium's real moment is about 1 μB at most, and with six it is zero, so a larger spin here doesn't mean a larger real moment.", "With spin–orbit coupling a gap in r²SCAN+U is usually too narrow, so it needn't be nearer the real one than the gap without.", "r²SCAN+U can choose the wrong magnetic order, or give one to a crystal that really has none."], "values": {"is_altermagnet": false, "largest_spin_moment_within_a_sphere_μB": 4.69}, "structure": {"cell": {"a": 6.358, "b": 8.679, "c": 7.859, "beta": 90.12}, "sites": [["Cs", "1a", 0, 0, 0], ["Tl", "1b", 0, 0.5, 0], ["Pu", "2l", 0.5, 0.2537, 0.5], ["Cl", "2m", 0.2665, 0, 0.6122], ["Cl", "2n", 0.262, 0.5, 0.6233], ["Cl", "4o", 0.2861, 0.2653, 0.2082]], "relaxed_in": "r²SCAN+U (U = 1 eV on Pu)", "starting_structure": "a calculated one from the Alexandria database"}, "ground_state": {"method": "r²SCAN+U", "program": "dft", "energy_above_hull_meV_per_atom": 74, "magnetic_order": "antiferromagnetic"}, "notes_on_the_results": {"notes": ["In the calculated order, spins are opposed in all of the Pu–Pu pairs at 4.28 Å and in all at 4.40 Å. The real crystal's pattern can be another.", "It isn't an altermagnet, since a translation takes one spin's atoms to the other's, which makes the two spins' bands the same at every k-point. None of the orders that were searched is one."]}}